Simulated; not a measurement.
{"formula": "BaMg(CO3)2", "space_group": "R-3m", "property": "Seebeck coefficient against doping and temperature", "of": {"carriers": "holes"}, "method": {"name": "Boltzmann equation at a constant relaxation time, on r²SCAN's bands with spin–orbit coupling", "program": "The DFT code and BoltzTraP2 26.3.1", "known_error": "In our only tests with gaps over 1 eV in r²SCAN, on three oxides and TiCoSb, whose gaps reach 2.2 eV, it fell short of all 14 measured coefficients, typically by a third."}, "notes": ["BoltzTraP2 interpolated the bands from 91 k-points that symmetry leaves distinct, and misses further points near the edges by about 1 meV.", "Each mass is that of one parabolic band with as many holes and the same conductivity or Seebeck coefficient.", "The values without an axis are for grains of all orientations side by side.", "While one sign of carrier conducts, the coefficient depends on how the relaxation time changes with energy, and not on its length. The second set of values has scattering in proportion to the density of states, which in doped crystals missed measurements by more, nearly always falling short, and sometimes had the wrong sign.", "Doping only moves the Fermi level in the static crystal's bands, which is crude at 10²¹ per cm³. Phonon drag and polarons are left out, and whether the crystal can be so doped or so heated isn't calculated.", "The remaining notes are on the crystal's structure and ground state.", "The gap in r²SCAN is typically 20 to 30% too narrow, by our tests."], "caution": "Some of these results are doubtful; see the notes after them.", "values": {"net_doping_per_cm3": [1e+18, 1e+19, 1e+20, 1e+21], "seebeck_coefficient_microvolt_per_K": {"300 K": [605, 407, 217, 66], "600 K": [693, 495, 299, 124], "900 K": [746, 548, 351, 167]}, "seebeck_coefficient_with_scattering_by_density_of_states_microvolt_per_K": {"300 K": [552, 355, 171, 45], "600 K": [643, 445, 251, 79], "900 K": [691, 493, 296, 111]}, "seebeck_coefficient_by_axis_microvolt_per_K": {"a": {"300 K": [606, 409, 218, 67], "600 K": [695, 497, 301, 124], "900 K": [748, 549, 352, 168]}, "c": {"300 K": [589, 391, 198, 48], "600 K": [670, 472, 276, 111], "900 K": [727, 529, 332, 156]}}, "conductivity_over_relaxation_time_1e18_per_ohm_m_s": {"300 K": [0.015, 0.15, 1.5, 14], "600 K": [0.014, 0.14, 1.4, 13], "900 K": [0.013, 0.13, 1.3, 12]}, "conductivity_over_relaxation_time_by_axis_1e18_per_ohm_m_s": {"a": {"300 K": [0.021, 0.21, 2.0, 19], "600 K": [0.02, 0.2, 2.0, 18], "900 K": [0.018, 0.18, 1.8, 17]}, "c": {"300 K": [0.0035, 0.035, 0.34, 2.2], "600 K": [0.0028, 0.028, 0.27, 2.1], "900 K": [0.0023, 0.023, 0.23, 1.9]}}, "fermi_level_below_the_valence_band_top_eV": {"300 K": [-0.12, -0.06, 0.01, 0.14], "600 K": [-0.29, -0.17, -0.05, 0.13], "900 K": [-0.49, -0.31, -0.12, 0.1]}, "conductivity_mass_in_electron_masses": {"300 K": [1.9, 1.9, 1.9, 2.1], "600 K": [2.0, 2.0, 2.0, 2.2], "900 K": [2.2, 2.2, 2.2, 2.4]}, "seebeck_mass_in_electron_masses": {"300 K": [2.4, 2.4, 2.4, 2.2], "600 K": [2.4, 2.4, 2.4, 2.3], "900 K": [2.4, 2.4, 2.4, 2.4]}, "highest_power_factor_over_relaxation_time_1e10_W_per_m_K2_s": {"300 K": 8.1, "600 K": 20, "900 K": 33}, "doping_at_that_power_factor_per_cm3": {"300 K": 3e+20, "600 K": 7e+20, "900 K": 1e+21}, "seebeck_coefficient_at_that_power_factor_microvolt_per_K": {"300 K": 138, "600 K": 146, "900 K": 167}, "gap_of_these_bands_eV": 4.75}, "structure": {"cell": {"a": 5.034, "c": 16.578}, "sites": [["Ba", "3a", 0, 0, 0], ["Mg", "3b", 0, 0, 0.5], ["C", "6c", 0, 0, 0.2404], ["O", "18h", 0.1471, 0.8529, 0.2426]], "relaxed_in": "r²SCAN", "starting_structure": "a calculated one from the Materials Project"}, "ground_state": {"method": "r²SCAN", "program": "dft", "energy_above_hull_meV_per_atom": 2, "magnetic_order": "none"}, "notes_on_the_results": {"notes": ["The bands have a gap of 4.75 eV, against a gap of 4.74 eV without spin–orbit coupling.", "Within 0.3 eV of their top, the valence bands have maxima at Γ (one valley) and at the zone-boundary point k = (0, 0, 1.5) (one valley, 0.22 eV lower). Here k is in the reciprocal axes of the conventional cell. Valleys with a barrier of under 15 meV between them count as one.", "The highest power factor is sought among the dopings of 10¹⁷ to 10²¹ per cm³ that give the coefficient the carriers' own sign, and leave the Fermi level within 0.5 eV of the gap. At 900 K it is still rising at one of those limits."]}, "run_times": {"this_property": ["r²SCAN+SOC single point with band energies, 2 runs (10 atoms, 108 k-points): 7 s (bands at 40 k-points) and 13 s (bands at 84 k-points) on 16 vCPUs (AMD EPYC).", "r²SCAN+SOC single point with band energies (10 atoms, 108 k-points, bands at 3 k-points): 10 s on 4 vCPUs (AMD EPYC).", "BoltzTraP2, band interpolation and Boltzmann transport (10 atoms, 5 bands, 91 irreducible k-points): 5 s on 4 vCPUs (Intel Xeon).", "BoltzTraP2, band interpolation and search for valleys (10 atoms, 5 bands, 91 irreducible k-points): 2 s on 4 vCPUs (Intel Xeon).", "Together these used 6.5 vCPU-minutes."]}}